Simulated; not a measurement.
{"formula": "NiRh6Pd", "space_group": "C2/m", "property": "electric field gradients and quadrupole couplings", "method": {"name": "r²SCAN", "program": "our DFT code", "known_error": "In our tests on 74 crystals, none a known magnet or with a U, 83 quadrupole couplings lay typically 10% from the measured ones, but small ones can be far off, and in four salts with nearly degenerate d orbitals Fe's Mössbauer splittings were mostly 1.6 to 3 times too large."}, "notes": ["The gradients are for atoms at rest. Vzz is the tensor's principal value of largest size. A coupling is the size of eQVzz/h, for the isotope's tabulated quadrupole moment Q (Stone, IAEA, INDC(NDS)-0833, 2021). A site's number counts its element's sites in the structure's order.", "The gradient at Pd is what is left of large parts that cancel. In our repeats of gradients over 0.3 × 10²¹ V/m² that passed our other checks, our DFT code's and VASP's sizes differed by over a quarter at 3 of 36 sites of Pd and 12 of 55 of Pt.", "The gradient at Ni is less sure than the known error says. In our repeats of gradients over 0.3 × 10²¹ V/m² that passed our other checks, our DFT code's and VASP's sizes differed by over a quarter at 17 of 48 sites of Ni and 12 of 44 of Ir, against 4% of all others.", "The gradients are those of the magnetic state, whose order, uneven filling of the orbitals or slight distortion can give a site a gradient or an asymmetry that the structure's symmetry forbids. Where it makes a site's atoms differ, the largest is given. An NQR line leaves out the hyperfine field of that order, which would split it.", "The remaining notes are on the crystal's structure and ground state.", "r²SCAN can give a metal moments that are too large, or that the real one lacks, and can choose the wrong order."], "caution": "Some of these results are doubtful; see the notes after them.", "structure": {"cell": {"a": 8.472, "b": 3.78, "c": 7.573, "beta": 116.55}, "sites": [["Ni", "2a", 0, 0, 0], ["Rh", "4i", 0.2469, 0, 0.3684], ["Rh", "4i", 0.2519, 0, 0.8799], ["Rh", "4i", 0.4988, 0, 0.7574], ["Pd", "2c", 0, 0, 0.5]], "relaxed_in": "r²SCAN", "starting_structure": "a calculated one from the Alexandria database"}, "values": {"sites": {"Ni": {"Vzz_1e21_V_per_m2": -0.89, "asymmetry": 0.09, "Vzz_axis": "at 42° to its shortest bond (to Rh)", "isotope": "61Ni", "quadrupole_coupling_size_MHz": 3.47, "highest_NQR_line_MHz": 1.74}, "Rh1": {"Vzz_1e21_V_per_m2": -0.61, "asymmetry": 0.01}, "Rh2": {"Vzz_1e21_V_per_m2": 0.67, "asymmetry": 0.07}, "Rh3": {"Vzz_1e21_V_per_m2": 0.76, "asymmetry": 0.04}, "Pd": {"Vzz_1e21_V_per_m2": -0.47, "asymmetry": 0.69, "isotope": "105Pd", "quadrupole_coupling_size_MHz": 7.55, "highest_NQR_line_MHz": 2.1}}}, "ground_state": {"method": "r²SCAN", "program": "our DFT code", "energy_above_hull_meV_per_atom": 54, "magnetic_order": "ferromagnetic"}, "notes_on_the_results": {"notes": ["By Löwdin's projections, Ni's d orbitals hold 8.67 electrons, and dxy + dx²−y² − (dxz + dyz)/2 − dz² is −0.04, with z along the axis of Vzz. These counts move charge from anions to cations, so they compare only between sites with like neighbours, and to about 0.03 electron. A positive imbalance makes Vzz more positive, but uneven p orbitals, which aren't counted, often outweigh it.", "At Rh1, Rh2, Rh3 and Pd, a coarser mesh of k-points may change the gradient by up to a quarter, or by 0.04 × 10²¹ V/m² where it is small."]}, "run_times": {"this_property": ["Our DFT code, r²SCAN single point with electric field gradients, 2 runs (8 atoms, spin-polarised): 2.8 min (3,888 k-points) and 3.5 min (1,944 k-points) on 16 vCPUs.", "Our DFT code, r²SCAN single point (8 atoms, 960 k-points, spin-polarised): 64 s on 16 vCPUs (AMD EPYC).", "Together these used 2.0 vCPU-hours."]}}